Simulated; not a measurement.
{"film": "amorphous Ga₂O₃", "defect": "a doubly ionised oxygen vacancy", "series": "Oxygen vacancies in whole cells of amorphous In–Ga–Zn oxides, from film to film", "method": "Plane-wave PAW DFT in our DFT code, at the one k-point (¼, ¼, ¼) and at the film's own fixed lattice. r²SCAN found the structures, with the middle of a smooth cutoff at 330 eV in the searches and then at 540 eV. HSE06, DD-PBE0 and HISS are single points at those structures, at 510 eV. DD-PBE0 has 1/ε∞ = 0.307 of exact exchange, by the film's calculated ε∞, and HISS is a double range-separated hybrid. An even number of electrons was relaxed without spin, and then tested for a lower magnetic state in r²SCAN, but not in the hybrids. \"HSE06, relaxed\" has each structure converged again in HSE06. The search alone was at the k-point (½, ½, ½). A site is named by the metals about its O in the perfect film. A vacancy's site is the O's place that is left over when all O are matched to those by the least movement. The vacancy was relaxed at every O, and again with each near O halfway into it. Further starts came from a learned potential, which relaxed nine hard shakes at every O, and annealed the 16 lowest sites for 16 ps at up to 900 K. The neutral vacancy was relaxed at every O and about the lowest ionised forms, with metals drawn together, but had no anneal of its own, which may raise the level. A neutral form counts only if it keeps its electrons, though one that gives them to the conduction band may lie lower. A minimum or a hop wasn't kept if its atoms that move over 0.5 Å (16 or more, for a neutral form) form a chain across the cell, and so join their own images. A glass can relax for good when it's disturbed. So at low or limiting minima the defect was undone and the film relaxed, and any gain of over 0.05 eV was added back there, and at each minimum that is nearer to that film than to the first. That test can miss a gain, so a low site may still owe some of its depth to one. It can also find a gain that a form hadn't taken, which puts that form too high. A vacancy's O was put back in its own place and in other holes, 24 of them for the lowest sites. Hops between those minima were then tried in rounds, the likeliest to carry the flow first, by nudged elastic bands, and each saddle was converged and relaxed down both sides. It gets the lesser of their gains, and lies no lower than either. A converged elastic band also joins its own ends, at its top, and a low one that failed to was run longer, with twice the images. A band can step over a narrow saddle or a gain, or pass through a minimum or a hop that spans the cell, and so may join its ends too low. A minimum's chain across the cell was counted from the first film. But once the search had ended, up to two refused minima of charge +2 were tested further, if they lay over 0.05 eV under the lowest and had no chain as counted from a film that had relaxed for good. Each was kept if it stayed that low after more tests for a gain, and also after allowing for its change against plain vacancies in a cell four times as large. A gain that those tests found was also added back at any kept minimum that is nearer to its film than to every earlier one. The long-range barrier is the top of the lowest way that was found from a site to its own periodic image, over the cell's lowest site, without the zero-point energy. The diffusivity D is that of one defect in equilibrium on the whole periodic network, as the mean of three axes. The search aims at the lowest way in any direction, so D is often that of one channel, which repeats from cell to cell. Rates are from harmonic transition-state theory with quantum modes and no thermal expansion, times Skodje and Truhlar's tunnelling factor for a parabolic barrier. A prefactor is one saddle's rate divided by exp(−barrier/kT), so it includes the zero-point energy, which the barrier leaves out. Every method's rate has r²SCAN's prefactor, in which any other mode within 15 cm⁻¹ of zero counts as 15. The modes are the whole cell's, at the search's settings. A site's share of the time includes its vibrations' free energy, and a rate from the lowest site counts only for that site's share. Only the sites and saddles that matter most were converged at 540 eV, and have their own hybrids and modes. The rest keep the search's energies, moved as those moved on average, though a hybrid can reorder them by a few tenths of an eV. A linear fit of ours, of the hybrids' energies to interatomic distances, then picked any further minima of charge +2 that a hybrid might put under the lowest, and up to three of those were converged too. One was passed over if it lay in another relaxed film, or if its own or a neighbour's undoing showed a gain in r²SCAN, or by that fit one of over half its depth in a hybrid. No value is the fit's. It also picked saddles to converge, where their assumed heights made a hybrid's way across seem too low or too high. A step's free energy is never taken as lower than that of either end. Where unconverged minima more than halved D in that way, the weightiest were converged too. A missed hop would make D too low, and a missed deeper site too high. A real film also has rarer and deeper sites than one cell, and other defects that trap, so fewer defects should move more slowly there. A formation energy has the Fermi level at the same method's conduction edge, with the atoms at rest, counts O from ½O₂ and H from ½H₂, and has Kumagai and Oba's correction for a charge's images, as the mean over the cell's converged structures at that charge. The level is the Fermi level at which the lowest forms that were found at the two charges tie, wherever they lie in the cell. It's counted from that edge, so one in the gap is negative. D is the vacancy's, as the net flow of O that it carries, and not a tracer's. D at the edge is for the Fermi level at the conduction edge, if the ionised vacancy freely becomes the cell's lowest neutral one, which is assumed not to move. That one's hops would raise it, and a lower neutral form would lower it. It leaves out the charge +1, and the change in vibrations between those two. In, Ga and Zn count as bonded to O within 2.65, 2.35 and 2.5 Å, and to H within 2.45, 2.2 and 2.25. A bond to O is broken or made if it passes that by 0.15 Å on both sides. Each quantity is over those cells that have it. Without the gains that were added back, r²SCAN's mean barrier in the search would be 1.88 eV and not 1.70.", "film's_making": "The film is modelled by 8 cubic, periodic and stoichiometric cells of 180 atoms, with no surface and no hydrogen of their own. A learned potential cooled each from a melt, at 10 K/ps from 1,900 to 700 K, at no pressure. r²SCAN relaxed the cells to zero pressure, though a cube keeps a shear stress of about 1 GPa, and aged them: it put a vacancy (neutral, and +2) or a proton at each O, or a hydride beside each metal atom, relaxed, undid that and relaxed again, and kept any form that was over 0.04 eV lower with no O–O or metal–metal bond. A wider search can still find lower ones. A sputtered or ALD film isn't made so, and its structure may differ.", "known_errors": {"sites": "In six cells of different compositions, r²SCAN's search for the ionised vacancy went on with more starts at every O, about 65% more hops and a longer anneal at 1,000 K, which lowered the lowest site in two, by 0.05 and 0.15 eV (2 and 10% of the long-range barrier). None of those cells was of lowered density. A minimum that is nearer to several relaxed films than to the first takes the greatest of their gains, which may be too much. At the search's own sites every method takes r²SCAN's gain, which the lowest has in about a third of the cells. Some of a site's depth in a hybrid may be a gain of the film's that r²SCAN lacks. The remaining tests were of defects at single sites in such films. Forms in five compositions were relaxed again in cells eight times as large, in r²SCAN at the lower cutoff and with no new search. Some bare vacancies then gave their electrons to the band, and fell by 0.4 to 1.5 eV (30% of r²SCAN's gap or more), so the small cell can hold forms that a film wouldn't. They were all three neutral ones whose filled level lay within 0.3 eV of the conduction edge, three of 13 from there to 0.7, and seven of nine at +1 within 0.6, but none of 13 deeper forms. With electrons kept at the defect, 39 levels moved by 0.05 eV (root mean square; 4% of that gap), and 81 formation energies by 0.06, but 20 others, in which more than five atoms move over 0.5 Å, by 0.18 (15%). At the same structures, 16 r²SCAN levels differed in VASP by 0.04 eV, and 40 formation energies by 0.07 (root mean squares; 3 and 5% of the gap). From each method's conduction edge, 29 levels lay on average 0.57 eV higher in r²SCAN than in the RPA with G₀W₀'s edge, and 0.40 higher in HSE06 (19 and 14% of G₀W₀'s gap). DD-PBE0's and HISS's differed from the RPA's by 2 and 5% of it (root mean squares), though their gaps are 17% wider.", "diffusion": "An ionised vacancy's change fills much of so small a cell, so one cell's figures are rough. In six cells of different compositions, r²SCAN's search went on with more starts at every O, about 65% more hops and a longer anneal at 1,000 K. That found a lower way across in three, by 0.10 to 0.32 eV, and moved the barrier by 0.13 eV (root mean square; 9%) and D at 300 °C by 0.9 of a decade. In 12 cells the lowest site and the two weightiest saddles were converged again in a cell eight times as large, in r²SCAN at the lower cutoff and with no new search. The heights of 19 saddles moved by 0.27 eV (root mean square; 19% of the mean barrier), and by up to 0.8, while 5 didn't converge. None of those cells was of lowered density. A minimum that is nearer to several relaxed films than to the first takes the greatest of their gains, which may be too much. At the search's own sites every method takes r²SCAN's gain, which the lowest has in about a third of the cells. Some of a site's depth in a hybrid may be a gain of the film's that r²SCAN lacks. The remaining tests were of single hops in such films. At the full cutoff and with opposite finite differences, 12 hops' r²SCAN prefactors moved by 0.08 of a decade (root mean square; 20%), but the harmonic approximation itself wasn't tested. At the same structures, 31 r²SCAN barriers differed in VASP by 0.05 eV (root mean square; 6%). Against the RPA at the same structures, 36 barriers of defects with H were on average 12% lower in r²SCAN, and 7 to 8% in HSE06 and DD-PBE0, while HISS's scattered by 12%. For 24 of bare vacancies, the root mean square difference was 5% in HSE06 and DD-PBE0, 10% in r²SCAN and 14% in HISS."}, "lab_check": {"sites": "We found no measured thermodynamic level or formation energy of this defect in an amorphous film, so those and their trends with composition are unchecked. In crystalline ZnO, each method makes the vacancy deep, with no stable +1 charge, as is observed. Its filled level's depth there was 32% (1.0 eV) less than its absorption peak's energy in HSE06, which misses our bar of 0.8 eV, and 9 to 11% less in DD-PBE0 and HISS. With no bar set, 53 neutral vacancies' filled levels in amorphous InGaZnO₄ were compared with the mean optical depths of states in two sorts of transistor, which were put down to vacancies only by comparison with DFT. On average HSE06's were 17 and 31% too shallow, DD-PBE0's 36 and 13% too deep, and HISS's within 15%. HSE06's gap of amorphous InGaZnO₄ is 21% under measured ones, and DD-PBE0's and HISS's are 8 to 9% over.", "diffusion": "We found no measured barrier or rate that is known to be this defect's, so these values are unchecked. Models of films' anneals and transistors' drift that were built on like calculations have missed their tests against measurements."}, "density_g/cm³": 5.26, "cells": 8, "the level (+2/0) between a cell's lowest forms, from the conduction edge, in eV": {"cells": 8, "mean": {"DD-PBE0": -0.82, "HISS": -0.6}, "standard_deviation": {"DD-PBE0": 0.19, "HISS": 0.24}, "least": {"DD-PBE0": -1.27, "HISS": -1.13}, "most": {"DD-PBE0": -0.66, "HISS": -0.33}}, "a cell's lowest formation energy at charge +2, with the Fermi level at the conduction edge, in eV": {"cells": 8, "mean": {"DD-PBE0": 4.58, "HISS": 4.39}, "standard_deviation": {"DD-PBE0": 0.4, "HISS": 0.45}, "least": {"DD-PBE0": 4.17, "HISS": 3.91}, "most": {"DD-PBE0": 5.41, "HISS": 5.28}}, "a cell's lowest formation energy at charge 0, with the Fermi level at the conduction edge, in eV": {"cells": 8, "mean": {"DD-PBE0": 2.94, "HISS": 3.18}, "standard_deviation": {"DD-PBE0": 0.17, "HISS": 0.22}, "least": {"DD-PBE0": 2.72, "HISS": 2.92}, "most": {"DD-PBE0": 3.23, "HISS": 3.54}}, "the long-range barrier at charge +2, in eV": {"cells": 8, "mean": {"DD-PBE0": 1.81, "HISS": 1.96}, "standard_deviation": {"DD-PBE0": 0.25, "HISS": 0.31}, "least": {"DD-PBE0": 1.41, "HISS": 1.59}, "most": {"DD-PBE0": 2.23, "HISS": 2.55}}, "D's activation energy from 100 to 400 °C, in eV": {"cells": 8, "mean": {"DD-PBE0": 1.78, "HISS": 1.95}, "standard_deviation": {"DD-PBE0": 0.24, "HISS": 0.3}, "least": {"DD-PBE0": 1.39, "HISS": 1.61}, "most": {"DD-PBE0": 2.17, "HISS": 2.48}}, "the formation energy at charge +2 at the top of the lowest way of hops across a cell, with the Fermi level at the conduction edge, in eV": {"cells": 8, "mean": {"DD-PBE0": 6.39, "HISS": 6.35}, "standard_deviation": {"DD-PBE0": 0.3, "HISS": 0.34}, "least": {"DD-PBE0": 5.95, "HISS": 6.0}, "most": {"DD-PBE0": 6.82, "HISS": 6.87}}, "log10 of D, in cm²/s, at 100 °C": {"cells": 8, "mean": {"DD-PBE0": -25.1, "HISS": -27.4}, "standard_deviation": {"DD-PBE0": 2.9, "HISS": 3.5}}, "log10 of D, in cm²/s, at 200 °C": {"cells": 8, "mean": {"DD-PBE0": -20.0}, "standard_deviation": {"DD-PBE0": 2.2, "HISS": 2.7}}, "log10 of D, in cm²/s, at 300 °C": {"cells": 8, "standard_deviation": {"DD-PBE0": 1.8, "HISS": 2.1}}, "log10 of D, in cm²/s, at 400 °C": {"cells": 8, "mean": {"DD-PBE0": -14.4, "HISS": -15.6}, "standard_deviation": {"DD-PBE0": 1.5, "HISS": 1.7}}, "log10 of D at the edge, in cm²/s, at 100 °C": {"cells": 8, "mean": {"DD-PBE0": -47.2, "HISS": -43.6}, "standard_deviation": {"DD-PBE0": 4.2, "HISS": 5.6}}, "log10 of D at the edge, in cm²/s, at 200 °C": {"cells": 8, "mean": {"DD-PBE0": -37.3, "HISS": -34.5}, "standard_deviation": {"DD-PBE0": 3.4, "HISS": 4.4}}, "log10 of D at the edge, in cm²/s, at 300 °C": {"cells": 8, "standard_deviation": {"DD-PBE0": 2.8, "HISS": 3.7}}, "log10 of D at the edge, in cm²/s, at 400 °C": {"cells": 8, "mean": {"DD-PBE0": -26.4, "HISS": -24.5}, "standard_deviation": {"DD-PBE0": 2.5, "HISS": 3.2}}, "r²SCAN's_energy_at_charge_+2_after_a_plain_relaxation,_over_its_cell's_mean,_by_the_metals_about_the_O_eV": {"Ga4": "-0.35, with a standard deviation of 0.62 over 68 sites", "Ga2": "-0.22, with a standard deviation of 0.63 over 20 sites", "Ga3": "0.04, with a standard deviation of 0.85 over 774 sites"}}